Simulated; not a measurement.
{"formula": "Sc3CSeF", "space_group": "P2_1/m", "property": "electric field gradients and quadrupole couplings", "method": {"name": "r²SCAN", "program": "dft", "known_error": "In our tests on 74 crystals, 83 quadrupole couplings of various elements lay typically 10% from the measured ones, and within 25% four times in five, though small ones can be far off."}, "notes": ["The gradients are for atoms at rest. Vzz is the tensor's principal value of largest size. A coupling is the size of eQVzz/h, for the isotope's tabulated quadrupole moment Q (Stone, IAEA, INDC(NDS)-0833, 2021). A site's number counts its element's sites in the structure's order."], "caution": "Some of these results are doubtful; see the notes after them.", "values": {"sites": {"Sc1": {"Vzz_1e21_V_per_m2": 1.34, "asymmetry": 0.33, "Vzz_axis": "at 53° to its shortest bond (to C)", "isotope": "45Sc", "quadrupole_coupling_size_MHz": 7.13, "highest_NQR_line_MHz": 1.51}, "Sc2": {"Vzz_1e21_V_per_m2": -1.69, "asymmetry": 0.81, "Vzz_axis": "at 70° to its shortest bond (to F)", "isotope": "45Sc", "quadrupole_coupling_size_MHz": 8.99, "highest_NQR_line_MHz": 1.79}, "Sc3": {"Vzz_1e21_V_per_m2": 2.35, "asymmetry": 0.6, "Vzz_axis": "towards a neighbouring F", "isotope": "45Sc", "quadrupole_coupling_size_MHz": 12.5, "highest_NQR_line_MHz": 2.57}, "C": {"Vzz_1e21_V_per_m2": 0.39, "asymmetry": 0.48}, "Se": {"Vzz_1e21_V_per_m2": 6.6, "asymmetry": 0.22}, "F": {"Vzz_1e21_V_per_m2": -2.63, "asymmetry": 0.17}}}, "structure": {"cell": {"a": 7.287, "b": 3.471, "c": 7.812, "beta": 99.72}, "sites": [["Sc", "2e", 0.0686, 0.25, 0.3569], ["Sc", "2e", 0.2105, 0.25, 0.946], ["Sc", "2e", 0.6456, 0.25, 0.3521], ["C", "2e", 0.15, 0.25, 0.656], ["Se", "2e", 0.6583, 0.25, 0.7054], ["F", "2e", 0.623, 0.25, 0.0763]], "relaxed_in": "r²SCAN", "starting_structure": "a calculated one from the Alexandria database"}, "ground_state": {"method": "r²SCAN", "program": "dft", "energy_above_hull_meV_per_atom": 60, "magnetic_order": "none", "kind_of_order_is_decided_in_this_method": false}, "notes_on_the_results": {"notes": ["At C, Se and F, a coarser mesh of k-points may change the gradient by up to a quarter, or by 0.04 × 10²¹ V/m² where it is small.", "Where the asymmetry is near 1, Vzz's sign and axis say little.", "The remaining notes are on the crystal's structure and ground state.", "The magnetic order is undecided, since the lowest states are too close to rank with confidence."]}, "run_times": {"this_property": ["r²SCAN single point with electric field gradients, 2 runs (12 atoms): 11 s (462 k-points) and 18 s (960 k-points) on 16 vCPUs (AMD EPYC)."]}}